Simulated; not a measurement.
{"material": "amorphous Nb₀.₇B₀.₃O₂.₂ on GaN", "family": "amorphous insulators on GaN and silicon carbide", "design": {"channel": "GaN", "host": "Nb", "guest": "B", "share": 0.3, "nitrogen": 0}, "what": "one periodic stack of amorphous Nb₀.₇B₀.₃O₂.₂ and GaN(0001), with two interfaces", "formula": "Ga120Nb24B10H18N120O84", "method": "Quenched from the melt with the learned potential PET-MAD, and partly relaxed in r²SCAN with the channel's inner planes held. The barriers use this stack's line-up, HSE06 edges for the channel, and dielectric-dependent PBE0 edges for the vibrating glass. The channel is two mirrored halves, whose backs are capped with hydrogen and face each other across a gap.", "check_against_measurements": {"summary": "Barriers for holes were compared with 18 photoemission values from three groups, mostly of simple oxides on GaN. A change of insulator within one group's values was 0.63 eV off, against 1.03 eV for predicting no change, but among the metal oxides alone it was hardly better than predicting no change. Barriers for electrons failed the same check (1.6 eV off, no better than no change), and oxynitrides, the interface's own dipole and the other properties are unchecked.", "properties": {"barrier for holes": {"bar": "missed, with an error in a change of 0.63 eV, where 0.5 was allowed and predicting no change gives 1.03", "least_change_taken_as_resolved": "0.65 eV"}}, "failed": {"barrier for electrons": "an error in a change of 1.63 eV, against a bar of 0.50 and 1.60 for predicting no change"}}, "known_limit": "Against 12 measured cases on GaN and SiC, ten of this method's conduction edges were within about 0.8 eV, as often high as low. MgO's was about 3 eV too low, and that of an oxide of Al and Ti 1.5 eV too high. So a change in the barrier for electrons between insulators was no better than predicting none.", "caveats": ["By our own rule, a cell is partly crystallised if its cations' strongest Bragg peak is over half a perfect crystal's. Glassy ones have 0.15 to 0.4 of it, and some lie between.", "The hybrid's gaps of these glasses can miss those of real films by about 2 eV either way. Silica's is 9.9 eV against a measured 8.9 (Afanas'ev and Stesmans, 2000), and MgO's barriers on GaN are 2.3 eV for holes and 0.1 for electrons, against a measured 1.2 and 2.8 (Supardan and colleagues, 2019)."], "quench_ps": 14.4, "partly_crystallised": false, "strongest_bragg_peak_of_the_cations": 0.26, "barriers_ev": {"electrons": 0.714, "holes": 1.584}, "r2scan_gap_at_one_k_point_ev": 2.242, "largest_force_left_ev_angstrom": 0.072, "structure_from_learned_potential": {"lattice_angstrom": [[9.567, 5.524, 0.0], [-9.567, 5.524, 0.0], [0.0, 0.0, 51.232]], "sites_fractional": [["Ga", 0.0011, 0.5045, 0.5481], ["Ga", 0.1681, 0.8367, 0.5462], ["Ga", 0.0019, 0.0037, 0.5482], ["Ga", 0.164, 0.3341, 0.5454], ["Ga", 0.3272, 0.6592, 0.5483], ["Ga", 0.3347, 0.1735, 0.5474], ["Ga", 0.5034, 0.509, 0.5499], ["Ga", 0.6647, 0.8324, 0.5485], ["Ga", 0.4972, 0.9978, 0.5467], ["Ga", 0.667, 0.3357, 0.5473], ["Ga", 0.8338, 0.671, 0.5473], ["Ga", 0.835, 0.1676, 0.5467], ["N", 0.1665, 0.6685, 0.5347], ["N", 0.3339, 0.0052, 0.5354], ["N", 0.1668, 0.1679, 0.5341], ["N", 0.3347, 0.4982, 0.5347], ["N", 0.4943, 0.8291, 0.5358], ["N", 0.5028, 0.3406, 0.5362], ["N", 0.6695, 0.6695, 0.5349], ["N", 0.8327, 0.9993, 0.5357], ["N", 0.6656, 0.1668, 0.5347], ["N", 0.8337, 0.5028, 0.5357], ["N", 0.0006, 0.837, 0.5351], ["N", 0.9968, 0.3377, 0.5346], ["Ga", 0.167, 0.6664, 0.4969], ["Ga", 0.3335, 0.001, 0.4969], ["Ga", 0.1665, 0.1664, 0.4966], ["Ga", 0.3345, 0.5001, 0.497], ["Ga", 0.4991, 0.8321, 0.4974], ["Ga", 0.5005, 0.3352, 0.4976], ["Ga", 0.6667, 0.6666, 0.4972], ["Ga", 0.8332, 0.9992, 0.4973], ["Ga", 0.6666, 0.1668, 0.4969], ["Ga", 0.8337, 0.5005, 0.4973], ["Ga", 0.9997, 0.834, 0.497], ["Ga", 0.9994, 0.3342, 0.4967], ["N", 0.0, 0.5, 0.4845], ["N", 0.1667, 0.8333, 0.4845], ["N", 0.0, 0.0, 0.4845], ["N", 0.1667, 0.3333, 0.4845], ["N", 0.3333, 0.6667, 0.4845], ["N", 0.3333, 0.1667, 0.4845], ["N", 0.5, 0.5, 0.4845], ["N", 0.6667, 0.8333, 0.4845], ["N", 0.5, 0.0, 0.4845], ["N", 0.6667, 0.3333, 0.4845], ["N", 0.8333, 0.6667, 0.4845], ["N", 0.8333, 0.1667, 0.4845], ["Ga", 0.0, 0.5, 0.4463], ["Ga", 0.1667, 0.8333, 0.4463], ["Ga", 0.0, 0.0, 0.4463], ["Ga", 0.1667, 0.3333, 0.4463], ["Ga", 0.3333, 0.6667, 0.4463], ["Ga", 0.3333, 0.1667, 0.4463], ["Ga", 0.5, 0.5, 0.4463], ["Ga", 0.6667, 0.8333, 0.4463], ["Ga", 0.5, 0.0, 0.4463], ["Ga", 0.6667, 0.3333, 0.4463], ["Ga", 0.8333, 0.6667, 0.4463], ["Ga", 0.8333, 0.1667, 0.4463], ["N", 0.1667, 0.6667, 0.4338], ["N", 0.3333, 1.0, 0.4338], ["N", 0.1667, 0.1667, 0.4338], ["N", 0.3333, 0.5, 0.4338], ["N", 0.5, 0.8333, 0.4338], ["N", 0.5, 0.3333, 0.4338], ["N", 0.6667, 0.6667, 0.4338], ["N", 0.8333, 1.0, 0.4338], ["N", 0.6667, 0.1667, 0.4338], ["N", 0.8333, 0.5, 0.4338], ["N", 0.0, 0.8333, 0.4338], ["N", 1.0, 0.3333, 0.4338], ["Ga", 0.1667, 0.6667, 0.3956], ["Ga", 0.3333, 1.0, 0.3956], ["Ga", 0.1667, 0.1667, 0.3956], ["Ga", 0.3333, 0.5, 0.3956], ["Ga", 0.5, 0.8333, 0.3956], ["Ga", 0.5, 0.3333, 0.3956], ["Ga", 0.6667, 0.6667, 0.3956], ["Ga", 0.8333, 1.0, 0.3956], ["Ga", 0.6667, 0.1667, 0.3956], ["Ga", 0.8333, 0.5, 0.3956], ["Ga", 0.0, 0.8333, 0.3956], ["Ga", 1.0, 0.3333, 0.3956], ["N", 0.0, 0.5, 0.3831], ["N", 0.1667, 0.8333, 0.3831], ["N", 0.0, 0.0, 0.3831], ["N", 0.1667, 0.3333, 0.3831], ["N", 0.3333, 0.6667, 0.3831], ["N", 0.3333, 0.1667, 0.3831], ["N", 0.5, 0.5, 0.3831], ["N", 0.6667, 0.8333, 0.3831], ["N", 0.5, 0.0, 0.3831], ["N", 0.6667, 0.3333, 0.3831], ["N", 0.8333, 0.6667, 0.3831], ["N", 0.8333, 0.1667, 0.3831], ["Ga", 0.0, 0.5, 0.3449], ["Ga", 0.1667, 0.8333, 0.3449], ["Ga", 0.0, 0.0, 0.3449], ["Ga", 0.1667, 0.3333, 0.3449], ["Ga", 0.3333, 0.6667, 0.3449], ["Ga", 0.3333, 0.1667, 0.3449], ["Ga", 0.5, 0.5, 0.3449], ["Ga", 0.6667, 0.8333, 0.3449], ["Ga", 0.5, 0.0, 0.3449], ["Ga", 0.6667, 0.3333, 0.3449], ["Ga", 0.8333, 0.6667, 0.3449], ["Ga", 0.8333, 0.1667, 0.3449], ["N", 0.1667, 0.6667, 0.3324], ["N", 0.3333, 1.0, 0.3324], ["N", 0.1667, 0.1667, 0.3324], ["N", 0.3333, 0.5, 0.3324], ["N", 0.5, 0.8333, 0.3324], ["N", 0.5, 0.3333, 0.3324], ["N", 0.6667, 0.6667, 0.3324], ["N", 0.8333, 1.0, 0.3324], ["N", 0.6667, 0.1667, 0.3324], ["N", 0.8333, 0.5, 0.3324], ["N", 0.0, 0.8333, 0.3324], ["N", 1.0, 0.3333, 0.3324], ["H", 0.3333, 1.0, 0.3125], ["H", 0.1667, 0.1667, 0.3125], ["H", 0.3333, 0.5, 0.3125], ["H", 0.5, 0.8333, 0.3125], ["H", 0.6667, 0.6667, 0.3125], ["H", 0.6667, 0.1667, 0.3125], ["H", 0.8333, 0.5, 0.3125], ["H", 0.0, 0.8333, 0.3125], ["H", 1.0, 0.3333, 0.3125], ["Ga", 0.9978, 0.4981, 0.9997], ["Ga", 0.1606, 0.8303, 0.0015], ["Ga", 0.999, 0.9996, 0.0001], ["Ga", 0.169, 0.3362, 0.001], ["Ga", 0.3322, 0.6694, 0.9991], ["Ga", 0.3329, 0.1657, 0.0013], ["Ga", 0.5005, 0.4989, 0.0006], ["Ga", 0.6603, 0.8266, 0.9991], ["Ga", 0.4967, 0.9984, 0.0007], ["Ga", 0.6632, 0.3302, 0.0008], ["Ga", 0.8311, 0.6685, 0.9994], ["Ga", 0.8294, 0.1663, 0.0007], ["N", 0.1635, 0.6643, 0.0125], ["N", 0.3301, 0.9974, 0.0131], ["N", 0.166, 0.1684, 0.0127], ["N", 0.3359, 0.5047, 0.0124], ["N", 0.4979, 0.8324, 0.0124], ["N", 0.4975, 0.3313, 0.0133], ["N", 0.6654, 0.6652, 0.0132], ["N", 0.8293, 0.9969, 0.011], ["N", 0.6626, 0.1642, 0.0136], ["N", 0.8318, 0.5, 0.0113], ["N", 0.9948, 0.8323, 0.0133], ["N", 0.9987, 0.332, 0.0125], ["Ga", 0.1666, 0.6662, 0.0506], ["Ga", 0.3333, 0.9997, 0.0509], ["Ga", 0.1666, 0.1669, 0.0508], ["Ga", 0.3345, 0.5014, 0.0505], ["Ga", 0.4999, 0.8329, 0.0504], ["Ga", 0.4998, 0.3333, 0.051], ["Ga", 0.6668, 0.6666, 0.0507], ["Ga", 0.8325, 0.999, 0.05], ["Ga", 0.6659, 0.1662, 0.0511], ["Ga", 0.8334, 0.5005, 0.0502], ["Ga", 0.9989, 0.833, 0.0509], ["Ga", 0.9998, 0.3333, 0.0506], ["N", 0.0, 0.5, 0.0632], ["N", 0.1667, 0.8333, 0.0632], ["N", 0.0, 0.0, 0.0632], ["N", 0.1667, 0.3333, 0.0632], ["N", 0.3333, 0.6667, 0.0632], ["N", 0.3333, 0.1667, 0.0632], ["N", 0.5, 0.5, 0.0632], ["N", 0.6667, 0.8333, 0.0632], ["N", 0.5, 0.0, 0.0632], ["N", 0.6667, 0.3333, 0.0632], ["N", 0.8333, 0.6667, 0.0632], ["N", 0.8333, 0.1667, 0.0632], ["Ga", 0.0, 0.5, 0.1014], ["Ga", 0.1667, 0.8333, 0.1014], ["Ga", 0.0, 0.0, 0.1014], ["Ga", 0.1667, 0.3333, 0.1014], ["Ga", 0.3333, 0.6667, 0.1014], ["Ga", 0.3333, 0.1667, 0.1014], ["Ga", 0.5, 0.5, 0.1014], ["Ga", 0.6667, 0.8333, 0.1014], ["Ga", 0.5, 0.0, 0.1014], ["Ga", 0.6667, 0.3333, 0.1014], ["Ga", 0.8333, 0.6667, 0.1014], ["Ga", 0.8333, 0.1667, 0.1014], ["N", 0.1667, 0.6667, 0.1139], ["N", 0.3333, 1.0, 0.1139], ["N", 0.1667, 0.1667, 0.1139], ["N", 0.3333, 0.5, 0.1139], ["N", 0.5, 0.8333, 0.1139], ["N", 0.5, 0.3333, 0.1139], ["N", 0.6667, 0.6667, 0.1139], ["N", 0.8333, 1.0, 0.1139], ["N", 0.6667, 0.1667, 0.1139], ["N", 0.8333, 0.5, 0.1139], ["N", 0.0, 0.8333, 0.1139], ["N", 1.0, 0.3333, 0.1139], ["Ga", 0.1667, 0.6667, 0.1521], ["Ga", 0.3333, 1.0, 0.1521], ["Ga", 0.1667, 0.1667, 0.1521], ["Ga", 0.3333, 0.5, 0.1521], ["Ga", 0.5, 0.8333, 0.1521], ["Ga", 0.5, 0.3333, 0.1521], ["Ga", 0.6667, 0.6667, 0.1521], ["Ga", 0.8333, 1.0, 0.1521], ["Ga", 0.6667, 0.1667, 0.1521], ["Ga", 0.8333, 0.5, 0.1521], ["Ga", 0.0, 0.8333, 0.1521], ["Ga", 1.0, 0.3333, 0.1521], ["N", 0.0, 0.5, 0.1646], ["N", 0.1667, 0.8333, 0.1646], ["N", 0.0, 0.0, 0.1646], ["N", 0.1667, 0.3333, 0.1646], ["N", 0.3333, 0.6667, 0.1646], ["N", 0.3333, 0.1667, 0.1646], ["N", 0.5, 0.5, 0.1646], ["N", 0.6667, 0.8333, 0.1646], ["N", 0.5, 0.0, 0.1646], ["N", 0.6667, 0.3333, 0.1646], ["N", 0.8333, 0.6667, 0.1646], ["N", 0.8333, 0.1667, 0.1646], ["Ga", 0.0, 0.5, 0.2028], ["Ga", 0.1667, 0.8333, 0.2028], ["Ga", 0.0, 0.0, 0.2028], ["Ga", 0.1667, 0.3333, 0.2028], ["Ga", 0.3333, 0.6667, 0.2028], ["Ga", 0.3333, 0.1667, 0.2028], ["Ga", 0.5, 0.5, 0.2028], ["Ga", 0.6667, 0.8333, 0.2028], ["Ga", 0.5, 0.0, 0.2028], ["Ga", 0.6667, 0.3333, 0.2028], ["Ga", 0.8333, 0.6667, 0.2028], ["Ga", 0.8333, 0.1667, 0.2028], ["N", 0.1667, 0.6667, 0.2153], ["N", 0.3333, 1.0, 0.2153], ["N", 0.1667, 0.1667, 0.2153], ["N", 0.3333, 0.5, 0.2153], ["N", 0.5, 0.8333, 0.2153], ["N", 0.5, 0.3333, 0.2153], ["N", 0.6667, 0.6667, 0.2153], ["N", 0.8333, 1.0, 0.2153], ["N", 0.6667, 0.1667, 0.2153], ["N", 0.8333, 0.5, 0.2153], ["N", 0.0, 0.8333, 0.2153], ["N", 1.0, 0.3333, 0.2153], ["H", 0.3333, 1.0, 0.2352], ["H", 0.1667, 0.1667, 0.2352], ["H", 0.3333, 0.5, 0.2352], ["H", 0.5, 0.8333, 0.2352], ["H", 0.6667, 0.6667, 0.2352], ["H", 0.6667, 0.1667, 0.2352], ["H", 0.8333, 0.5, 0.2352], ["H", 0.0, 0.8333, 0.2352], ["H", 1.0, 0.3333, 0.2352], ["O", 0.9912, 0.5708, 0.7187], ["O", 0.2936, 0.8178, 0.7133], ["Nb", 0.1549, 0.4607, 0.6067], ["O", 0.0131, 0.4938, 0.9632], ["Nb", 0.3979, 0.8353, 0.9358], ["O", 0.5202, 0.5554, 0.5846], ["O", 0.7129, 0.7129, 0.7255], ["B", 0.9107, 0.4297, 0.6418], ["O", 0.0343, 0.0306, 0.5836], ["O", 0.271, 0.9885, 0.6785], ["Nb", 0.5095, 0.3381, 0.9386], ["O", 0.5296, 0.6924, 0.6215], ["O", 0.0554, 0.3352, 0.9182], ["O", 0.2383, 0.6102, 0.6314], ["Nb", 0.8848, 0.8382, 0.7411], ["O", 0.1303, 0.4935, 0.815], ["O", 0.0345, 0.051, 0.686], ["O", 0.94, 0.5681, 0.6382], ["O", 0.7386, 0.7881, 0.9128], ["B", 0.5648, 0.6841, 0.5955], ["Nb", 0.6575, 0.2575, 0.7151], ["O", 0.9975, 0.3548, 0.865], ["O", 0.9494, 0.0039, 0.835], ["O", 0.3475, 0.3073, 0.9208], ["Nb", 0.0123, 0.689, 0.601], ["O", 0.6433, 0.7986, 0.8175], ["B", 0.0492, 0.4746, 0.7606], ["O", 0.6212, 0.7723, 0.9644], ["O", 0.456, 0.8759, 0.6652], ["Nb", 0.6641, 0.1599, 0.5975], ["O", 0.8585, 0.05, 0.9147], ["O", 0.8141, 0.6845, 0.9637], ["O", 0.1781, 0.5656, 0.771], ["O", 0.2457, 0.6204, 0.9163], ["Nb", 0.4072, 0.9675, 0.6905], ["O", 0.7995, 0.178, 0.9658], ["O", 0.1398, 0.8395, 0.9664], ["Nb", 0.1757, 0.9996, 0.9478], ["O", 0.0412, 0.1383, 0.874], ["O", 0.1602, 0.8206, 0.5823], ["Nb", 0.1773, 0.1817, 0.6016], ["O", 0.7106, 0.3804, 0.7483], ["O", 0.2926, 0.624, 0.8566], ["O", 0.8761, 0.9047, 0.6417], ["Nb", 0.1579, 0.4216, 0.8465], ["O", 0.0389, 0.8406, 0.7277], ["B", 0.039, 0.1271, 0.8468], ["O", 0.5234, 0.4823, 0.9653], ["O", 0.2225, 0.3545, 0.6227], ["Nb", 0.096, 0.7305, 0.7037], ["O", 0.6528, 0.1527, 0.6347], ["Nb", 0.4582, 0.6788, 0.8318], ["O", 0.9369, 0.4848, 0.7695], ["Nb", 0.8203, 0.9442, 0.8063], ["O", 0.1258, 0.2443, 0.833], ["O", 0.4015, 0.5025, 0.8286], ["O", 0.6407, 0.8098, 0.5833], ["Nb", 0.1433, 0.478, 0.9439], ["O", 0.3301, 0.2048, 0.5832], ["O", 0.0785, 0.803, 0.634], ["B", 0.0319, 0.6965, 0.6549], ["O", 0.6354, 0.2967, 0.9653], ["O", 0.7416, 0.0424, 0.873], ["O", 0.5047, 0.0935, 0.7234], ["Nb", 0.6664, 0.8971, 0.8966], ["O", 0.6098, 0.1638, 0.6794], ["O", 0.6734, 0.3176, 0.5836], ["O", 0.3462, 0.6946, 0.8044], ["O", 0.1432, 0.0346, 0.9133], ["Nb", 0.4154, 0.6977, 0.6483], ["O", 0.9117, 0.0044, 0.7259], ["Nb", 0.3799, 0.6055, 0.8924], ["O", 0.6105, 0.9723, 0.9272], ["O", 0.8181, 0.6123, 0.7574], ["O", 0.3116, 0.6814, 0.9628], ["O", 0.7797, 0.2481, 0.913], ["O", 0.327, 0.1731, 0.8697], ["O", 0.493, 0.4656, 0.7532], ["O", 0.275, 0.5892, 0.5815], ["B", 0.9622, 0.2904, 0.7241], ["O", 0.0109, 0.5276, 0.5855], ["B", 0.8328, 0.4953, 0.7584], ["O", 0.8649, 0.6815, 0.5839], ["B", 0.6928, 0.223, 0.6575], ["O", 0.6509, 0.4931, 0.9232], ["O", 0.1666, 0.0874, 0.633], ["Nb", 0.0311, 0.9447, 0.6556], ["O", 0.9725, 0.3753, 0.6275], ["O", 0.4948, 0.9894, 0.9643], ["O", 0.1277, 0.6754, 0.6698], ["O", 0.8128, 0.1563, 0.5828], ["B", 0.2182, 0.5875, 0.7963], ["Nb", 0.902, 0.2032, 0.8958], ["O", 0.4546, 0.816, 0.8994], ["O", 0.5535, 0.7255, 0.8699], ["Nb", 0.6698, 0.6649, 0.9422], ["Nb", 0.2303, 0.2036, 0.8916], ["O", 0.1168, 0.3036, 0.5802], ["O", 0.825, 0.2548, 0.72], ["O", 0.0175, 0.2312, 0.708], ["O", 0.0372, 0.0167, 0.9648], ["O", 0.4769, 0.5965, 0.9199], ["O", 0.9723, 0.7535, 0.6748], ["O", 0.4148, 0.5952, 0.6734], ["O", 0.5226, 0.1895, 0.9238], ["O", 0.196, 0.3818, 0.9658], ["O", 0.8846, 0.8833, 0.7766], ["Nb", 0.6603, 0.1585, 0.9428], ["Nb", 0.637, 0.5166, 0.7345], ["O", 0.3313, 0.1549, 0.9645], ["O", 0.8038, 0.0829, 0.7968], ["O", 0.2941, 0.9071, 0.9271], ["O", 0.5075, 0.0145, 0.583], ["O", 0.605, 0.3915, 0.7054], ["B", 0.9886, 0.0969, 0.7058], ["O", 0.8079, 0.3522, 0.6604], ["O", 0.2708, 0.4103, 0.8798], ["O", 0.0433, 0.3781, 0.7432]]}, "structure_after_r2scan": {"lattice_angstrom": [[9.567, 5.524, 0.0], [-9.567, 5.524, 0.0], [0.0, 0.0, 51.232]], "sites_fractional": [["Ga", 0.0025, 0.5035, 0.5484], ["Ga", 0.168, 0.8355, 0.5463], ["Ga", 0.0025, 0.0038, 0.5483], ["Ga", 0.1658, 0.3335, 0.5457], ["Ga", 0.3289, 0.6596, 0.5489], ["Ga", 0.3354, 0.172, 0.5471], ["Ga", 0.5046, 0.5073, 0.5492], ["Ga", 0.6656, 0.8307, 0.5483], ["Ga", 0.4982, 0.9974, 0.5467], ["Ga", 0.6677, 0.3354, 0.547], ["Ga", 0.8347, 0.67, 0.5473], ["Ga", 0.8349, 0.1668, 0.5466], ["N", 0.1677, 0.6677, 0.535], ["N", 0.3343, 0.0036, 0.5354], ["N", 0.1677, 0.1677, 0.5341], ["N", 0.3354, 0.4988, 0.5349], ["N", 0.4959, 0.8289, 0.5359], ["N", 0.5031, 0.3391, 0.5358], ["N", 0.6708, 0.6686, 0.5345], ["N", 0.8331, 0.999, 0.5357], ["N", 0.6662, 0.1665, 0.5346], ["N", 0.8355, 0.5022, 0.5357], ["N", 0.0012, 0.837, 0.5352], ["N", 0.9985, 0.3366, 0.535], ["Ga", 0.1671, 0.6664, 0.4971], ["Ga", 0.3335, 0.0007, 0.497], ["Ga", 0.1666, 0.1665, 0.4967], ["Ga", 0.3344, 0.5002, 0.4972], ["Ga", 0.4991, 0.832, 0.4975], ["Ga", 0.5005, 0.335, 0.4974], ["Ga", 0.6671, 0.6667, 0.497], ["Ga", 0.8332, 0.9992, 0.4974], ["Ga", 0.6666, 0.1668, 0.4968], ["Ga", 0.834, 0.5005, 0.4973], ["Ga", 0.9998, 0.834, 0.4971], ["Ga", 0.9996, 0.3342, 0.4969], ["N", 0.0, 0.5, 0.4845], ["N", 0.1667, 0.8333, 0.4845], ["N", 0.0, 0.0, 0.4845], ["N", 0.1667, 0.3333, 0.4845], ["N", 0.3333, 0.6667, 0.4845], ["N", 0.3333, 0.1667, 0.4845], ["N", 0.5, 0.5, 0.4845], ["N", 0.6667, 0.8333, 0.4845], ["N", 0.5, 0.0, 0.4845], ["N", 0.6667, 0.3333, 0.4845], ["N", 0.8333, 0.6667, 0.4845], ["N", 0.8333, 0.1667, 0.4845], ["Ga", 0.0, 0.5, 0.4463], ["Ga", 0.1667, 0.8333, 0.4463], ["Ga", 0.0, 0.0, 0.4463], ["Ga", 0.1667, 0.3333, 0.4463], ["Ga", 0.3333, 0.6667, 0.4463], ["Ga", 0.3333, 0.1667, 0.4463], ["Ga", 0.5, 0.5, 0.4463], ["Ga", 0.6667, 0.8333, 0.4463], ["Ga", 0.5, 0.0, 0.4463], ["Ga", 0.6667, 0.3333, 0.4463], ["Ga", 0.8333, 0.6667, 0.4463], ["Ga", 0.8333, 0.1667, 0.4463], ["N", 0.1667, 0.6667, 0.4338], ["N", 0.3333, 1.0, 0.4338], ["N", 0.1667, 0.1667, 0.4338], ["N", 0.3333, 0.5, 0.4338], ["N", 0.5, 0.8333, 0.4338], ["N", 0.5, 0.3333, 0.4338], ["N", 0.6667, 0.6667, 0.4338], ["N", 0.8333, 1.0, 0.4338], ["N", 0.6667, 0.1667, 0.4338], ["N", 0.8333, 0.5, 0.4338], ["N", 0.0, 0.8333, 0.4338], ["N", 1.0, 0.3333, 0.4338], ["Ga", 0.1667, 0.6667, 0.3956], ["Ga", 0.3333, 1.0, 0.3956], ["Ga", 0.1667, 0.1667, 0.3956], ["Ga", 0.3333, 0.5, 0.3956], ["Ga", 0.5, 0.8333, 0.3956], ["Ga", 0.5, 0.3333, 0.3956], ["Ga", 0.6667, 0.6667, 0.3956], ["Ga", 0.8333, 1.0, 0.3956], ["Ga", 0.6667, 0.1667, 0.3956], ["Ga", 0.8333, 0.5, 0.3956], ["Ga", 0.0, 0.8333, 0.3956], ["Ga", 1.0, 0.3333, 0.3956], ["N", 0.0, 0.5, 0.3831], ["N", 0.1667, 0.8333, 0.3831], ["N", 0.0, 0.0, 0.3831], ["N", 0.1667, 0.3333, 0.3831], ["N", 0.3333, 0.6667, 0.3831], ["N", 0.3333, 0.1667, 0.3831], ["N", 0.5, 0.5, 0.3831], ["N", 0.6667, 0.8333, 0.3831], ["N", 0.5, 0.0, 0.3831], ["N", 0.6667, 0.3333, 0.3831], ["N", 0.8333, 0.6667, 0.3831], ["N", 0.8333, 0.1667, 0.3831], ["Ga", 0.0, 0.5, 0.3449], ["Ga", 0.1667, 0.8333, 0.3449], ["Ga", 0.0, 0.0, 0.3449], ["Ga", 0.1667, 0.3333, 0.3449], ["Ga", 0.3333, 0.6667, 0.3449], ["Ga", 0.3333, 0.1667, 0.3449], ["Ga", 0.5, 0.5, 0.3449], ["Ga", 0.6667, 0.8333, 0.3449], ["Ga", 0.5, 0.0, 0.3449], ["Ga", 0.6667, 0.3333, 0.3449], ["Ga", 0.8333, 0.6667, 0.3449], ["Ga", 0.8333, 0.1667, 0.3449], ["N", 0.1667, 0.6667, 0.3324], ["N", 0.3333, 1.0, 0.3324], ["N", 0.1667, 0.1667, 0.3324], ["N", 0.3333, 0.5, 0.3324], ["N", 0.5, 0.8333, 0.3324], ["N", 0.5, 0.3333, 0.3324], ["N", 0.6667, 0.6667, 0.3324], ["N", 0.8333, 1.0, 0.3324], ["N", 0.6667, 0.1667, 0.3324], ["N", 0.8333, 0.5, 0.3324], ["N", 0.0, 0.8333, 0.3324], ["N", 1.0, 0.3333, 0.3324], ["H", 0.3333, 1.0, 0.3125], ["H", 0.1667, 0.1667, 0.3125], ["H", 0.3333, 0.5, 0.3125], ["H", 0.5, 0.8333, 0.3125], ["H", 0.6667, 0.6667, 0.3125], ["H", 0.6667, 0.1667, 0.3125], ["H", 0.8333, 0.5, 0.3125], ["H", 0.0, 0.8333, 0.3125], ["H", 1.0, 0.3333, 0.3125], ["Ga", 0.9997, 0.4982, 0.9996], ["Ga", 0.1626, 0.8305, 0.0013], ["Ga", 0.0014, 0.9997, 0.9998], ["Ga", 0.1703, 0.336, 0.0011], ["Ga", 0.3337, 0.6687, 0.9992], ["Ga", 0.3347, 0.1658, 0.0013], ["Ga", 0.5022, 0.4986, 0.0005], ["Ga", 0.6615, 0.8258, 0.9989], ["Ga", 0.4987, 0.998, 0.0005], ["Ga", 0.6648, 0.3296, 0.0008], ["Ga", 0.8329, 0.6682, 0.9996], ["Ga", 0.8315, 0.1663, 0.0005], ["N", 0.1652, 0.6644, 0.0124], ["N", 0.3322, 0.9976, 0.0129], ["N", 0.1678, 0.1683, 0.0126], ["N", 0.3376, 0.5043, 0.0124], ["N", 0.4995, 0.832, 0.0124], ["N", 0.4995, 0.3312, 0.0133], ["N", 0.6669, 0.6648, 0.0132], ["N", 0.8312, 0.9966, 0.0108], ["N", 0.6644, 0.1638, 0.0135], ["N", 0.8335, 0.4995, 0.0113], ["N", 0.9971, 0.8326, 0.0132], ["N", 0.0004, 0.3323, 0.0125], ["Ga", 0.1667, 0.6663, 0.0506], ["Ga", 0.3336, 0.9997, 0.0509], ["Ga", 0.1668, 0.1669, 0.0507], ["Ga", 0.3346, 0.5014, 0.0505], ["Ga", 0.5, 0.833, 0.0504], ["Ga", 0.5, 0.3333, 0.051], ["Ga", 0.6669, 0.6667, 0.0507], ["Ga", 0.8327, 0.999, 0.0499], ["Ga", 0.666, 0.1661, 0.051], ["Ga", 0.8336, 0.5004, 0.0502], ["Ga", 0.9991, 0.8331, 0.0508], ["Ga", 0.0, 0.3334, 0.0506], ["N", 0.0, 0.5, 0.0632], ["N", 0.1667, 0.8333, 0.0632], ["N", 0.0, 0.0, 0.0632], ["N", 0.1667, 0.3333, 0.0632], ["N", 0.3333, 0.6667, 0.0632], ["N", 0.3333, 0.1667, 0.0632], ["N", 0.5, 0.5, 0.0632], ["N", 0.6667, 0.8333, 0.0632], ["N", 0.5, 0.0, 0.0632], ["N", 0.6667, 0.3333, 0.0632], ["N", 0.8333, 0.6667, 0.0632], ["N", 0.8333, 0.1667, 0.0632], ["Ga", 0.0, 0.5, 0.1014], ["Ga", 0.1667, 0.8333, 0.1014], ["Ga", 0.0, 0.0, 0.1014], ["Ga", 0.1667, 0.3333, 0.1014], ["Ga", 0.3333, 0.6667, 0.1014], ["Ga", 0.3333, 0.1667, 0.1014], ["Ga", 0.5, 0.5, 0.1014], ["Ga", 0.6667, 0.8333, 0.1014], ["Ga", 0.5, 0.0, 0.1014], ["Ga", 0.6667, 0.3333, 0.1014], ["Ga", 0.8333, 0.6667, 0.1014], ["Ga", 0.8333, 0.1667, 0.1014], ["N", 0.1667, 0.6667, 0.1139], ["N", 0.3333, 1.0, 0.1139], ["N", 0.1667, 0.1667, 0.1139], ["N", 0.3333, 0.5, 0.1139], ["N", 0.5, 0.8333, 0.1139], ["N", 0.5, 0.3333, 0.1139], ["N", 0.6667, 0.6667, 0.1139], ["N", 0.8333, 1.0, 0.1139], ["N", 0.6667, 0.1667, 0.1139], ["N", 0.8333, 0.5, 0.1139], ["N", 0.0, 0.8333, 0.1139], ["N", 1.0, 0.3333, 0.1139], ["Ga", 0.1667, 0.6667, 0.1521], ["Ga", 0.3333, 1.0, 0.1521], ["Ga", 0.1667, 0.1667, 0.1521], ["Ga", 0.3333, 0.5, 0.1521], ["Ga", 0.5, 0.8333, 0.1521], ["Ga", 0.5, 0.3333, 0.1521], ["Ga", 0.6667, 0.6667, 0.1521], ["Ga", 0.8333, 1.0, 0.1521], ["Ga", 0.6667, 0.1667, 0.1521], ["Ga", 0.8333, 0.5, 0.1521], ["Ga", 0.0, 0.8333, 0.1521], ["Ga", 1.0, 0.3333, 0.1521], ["N", 0.0, 0.5, 0.1646], ["N", 0.1667, 0.8333, 0.1646], ["N", 0.0, 0.0, 0.1646], ["N", 0.1667, 0.3333, 0.1646], ["N", 0.3333, 0.6667, 0.1646], ["N", 0.3333, 0.1667, 0.1646], ["N", 0.5, 0.5, 0.1646], ["N", 0.6667, 0.8333, 0.1646], ["N", 0.5, 0.0, 0.1646], ["N", 0.6667, 0.3333, 0.1646], ["N", 0.8333, 0.6667, 0.1646], ["N", 0.8333, 0.1667, 0.1646], ["Ga", 0.0, 0.5, 0.2028], ["Ga", 0.1667, 0.8333, 0.2028], ["Ga", 0.0, 0.0, 0.2028], ["Ga", 0.1667, 0.3333, 0.2028], ["Ga", 0.3333, 0.6667, 0.2028], ["Ga", 0.3333, 0.1667, 0.2028], ["Ga", 0.5, 0.5, 0.2028], ["Ga", 0.6667, 0.8333, 0.2028], ["Ga", 0.5, 0.0, 0.2028], ["Ga", 0.6667, 0.3333, 0.2028], ["Ga", 0.8333, 0.6667, 0.2028], ["Ga", 0.8333, 0.1667, 0.2028], ["N", 0.1667, 0.6667, 0.2153], ["N", 0.3333, 1.0, 0.2153], ["N", 0.1667, 0.1667, 0.2153], ["N", 0.3333, 0.5, 0.2153], ["N", 0.5, 0.8333, 0.2153], ["N", 0.5, 0.3333, 0.2153], ["N", 0.6667, 0.6667, 0.2153], ["N", 0.8333, 1.0, 0.2153], ["N", 0.6667, 0.1667, 0.2153], ["N", 0.8333, 0.5, 0.2153], ["N", 0.0, 0.8333, 0.2153], ["N", 1.0, 0.3333, 0.2153], ["H", 0.3333, 1.0, 0.2352], ["H", 0.1667, 0.1667, 0.2352], ["H", 0.3333, 0.5, 0.2352], ["H", 0.5, 0.8333, 0.2352], ["H", 0.6667, 0.6667, 0.2352], ["H", 0.6667, 0.1667, 0.2352], ["H", 0.8333, 0.5, 0.2352], ["H", 0.0, 0.8333, 0.2352], ["H", 1.0, 0.3333, 0.2352], ["O", 0.0007, 0.5503, 0.7172], ["O", 0.3076, 0.7931, 0.7123], ["Nb", 0.176, 0.4629, 0.6081], ["O", 0.0176, 0.4951, 0.963], ["Nb", 0.4058, 0.8328, 0.9356], ["O", 0.5268, 0.549, 0.5838], ["O", 0.7365, 0.7007, 0.7228], ["B", 0.9253, 0.4277, 0.6425], ["O", 0.034, 0.035, 0.5835], ["O", 0.3039, 0.9745, 0.6777], ["Nb", 0.5153, 0.3374, 0.9389], ["O", 0.5683, 0.6829, 0.6225], ["O", 0.0628, 0.3391, 0.9179], ["O", 0.2785, 0.5942, 0.635], ["Nb", 0.9023, 0.8175, 0.7411], ["O", 0.1477, 0.4938, 0.815], ["O", 0.0677, 0.0465, 0.6884], ["O", 0.9389, 0.5596, 0.6383], ["O", 0.7454, 0.7879, 0.9135], ["B", 0.5818, 0.6777, 0.5954], ["Nb", 0.6823, 0.2382, 0.7159], ["O", 0.0057, 0.3528, 0.8646], ["O", 0.9682, 0.0056, 0.834], ["O", 0.3537, 0.3054, 0.9208], ["Nb", 0.0098, 0.6836, 0.6009], ["O", 0.6606, 0.7975, 0.818], ["B", 0.0683, 0.472, 0.7616], ["O", 0.6244, 0.7723, 0.9641], ["O", 0.4876, 0.8554, 0.6672], ["Nb", 0.6644, 0.1609, 0.5974], ["O", 0.8694, 0.0509, 0.914], ["O", 0.8196, 0.6839, 0.9639], ["O", 0.1962, 0.5705, 0.7715], ["O", 0.2541, 0.6197, 0.9161], ["Nb", 0.4323, 0.9468, 0.6914], ["O", 0.8065, 0.1791, 0.9655], ["O", 0.1483, 0.8395, 0.9659], ["Nb", 0.1818, 0.9997, 0.9478], ["O", 0.0508, 0.1377, 0.8735], ["O", 0.1555, 0.8182, 0.5823], ["Nb", 0.184, 0.1759, 0.6023], ["O", 0.7278, 0.368, 0.7476], ["O", 0.3057, 0.6228, 0.8567], ["O", 0.8891, 0.9079, 0.6458], ["Nb", 0.169, 0.4213, 0.847], ["O", 0.0572, 0.8218, 0.7277], ["B", 0.0532, 0.1282, 0.8463], ["O", 0.5268, 0.4817, 0.9653], ["O", 0.2377, 0.3458, 0.623], ["Nb", 0.1107, 0.712, 0.7029], ["O", 0.6605, 0.1553, 0.6345], ["Nb", 0.476, 0.6808, 0.8323], ["O", 0.9536, 0.48, 0.7695], ["Nb", 0.8392, 0.9339, 0.8053], ["O", 0.1425, 0.2473, 0.8331], ["O", 0.4213, 0.5056, 0.8287], ["O", 0.6479, 0.8043, 0.5831], ["Nb", 0.1498, 0.4801, 0.9443], ["O", 0.3325, 0.1963, 0.5829], ["O", 0.0813, 0.7943, 0.6341], ["B", 0.0358, 0.6873, 0.6547], ["O", 0.6403, 0.2964, 0.9653], ["O", 0.7493, 0.0425, 0.8729], ["O", 0.5279, 0.0742, 0.724], ["Nb", 0.6757, 0.8983, 0.8965], ["O", 0.6391, 0.1458, 0.6802], ["O", 0.6716, 0.3167, 0.5833], ["O", 0.3636, 0.6971, 0.8051], ["O", 0.1515, 0.0304, 0.913], ["Nb", 0.4583, 0.6821, 0.6505], ["O", 0.9344, 0.9883, 0.7272], ["Nb", 0.388, 0.6044, 0.8926], ["O", 0.6185, 0.9722, 0.9269], ["O", 0.8317, 0.6001, 0.7556], ["O", 0.3153, 0.6769, 0.9628], ["O", 0.7848, 0.2457, 0.9128], ["O", 0.3353, 0.1733, 0.8697], ["O", 0.507, 0.449, 0.7472], ["O", 0.2852, 0.5991, 0.5829], ["B", 0.9876, 0.2785, 0.727], ["O", 0.015, 0.5273, 0.5856], ["B", 0.8479, 0.4845, 0.7577], ["O", 0.8624, 0.676, 0.5838], ["B", 0.7113, 0.2148, 0.658], ["O", 0.6571, 0.4925, 0.9235], ["O", 0.1728, 0.0755, 0.6327], ["Nb", 0.0463, 0.9391, 0.6573], ["O", 0.9978, 0.3843, 0.6283], ["O", 0.5025, 0.9881, 0.9642], ["O", 0.1319, 0.6598, 0.6682], ["O", 0.8144, 0.1603, 0.5827], ["B", 0.2366, 0.5904, 0.7968], ["Nb", 0.9108, 0.2056, 0.8959], ["O", 0.463, 0.8154, 0.8991], ["O", 0.5652, 0.725, 0.8705], ["Nb", 0.6756, 0.6645, 0.9425], ["Nb", 0.237, 0.2005, 0.8917], ["O", 0.133, 0.3117, 0.581], ["O", 0.8492, 0.2364, 0.7222], ["O", 0.0486, 0.2212, 0.7121], ["O", 0.0429, 0.0162, 0.9645], ["O", 0.4846, 0.5947, 0.9201], ["O", 0.9853, 0.7454, 0.6757], ["O", 0.4683, 0.5814, 0.6749], ["O", 0.5289, 0.1892, 0.9238], ["O", 0.1972, 0.3783, 0.9657], ["O", 0.8962, 0.8589, 0.7771], ["Nb", 0.6655, 0.157, 0.9429], ["Nb", 0.6577, 0.5023, 0.7306], ["O", 0.3368, 0.1555, 0.9646], ["O", 0.8238, 0.068, 0.7926], ["O", 0.3051, 0.906, 0.9267], ["O", 0.5098, 0.0129, 0.5829], ["O", 0.6331, 0.3701, 0.7032], ["B", 0.0175, 0.0868, 0.7086], ["O", 0.828, 0.3426, 0.661], ["O", 0.28, 0.4091, 0.8796], ["O", 0.066, 0.3726, 0.7457]]}, "definitions": "The barrier for holes is the channel's valence edge less the insulator's, and that for electrons is the insulator's conduction edge less the channel's. By our own rule, the glass's valence edge passes over one filled level for every 20 anions, which in oxides usually puts it 0.2 to 0.7 eV under the highest, and with nitrogen can put it further. Its conduction edge passes over up to as many empty levels that are spread over fewer than ten atoms.", "run_times": ["r²SCAN and HSE06 on the channel's crystal (4 atoms): 11 s on 16 vCPUs (Intel Xeon).", "melt, quench and vibrations of the glass with PET-MAD, 6 runs (109 atoms): 901 to 1,886 s each on 4 vCPUs (AMD EPYC, Intel Xeon).", "r²SCAN relaxation of the glass in the DFT code, 6 runs (109 atoms): 312 to 1,096 s each on 16 vCPUs (AMD EPYC, Intel Xeon).", "levels of the glass in the DFT code, once with HSE06 and twice with dielectric-dependent PBE0, 6 runs (109 atoms): 533 to 771 s each on 16 vCPUs (AMD EPYC, Intel Xeon).", "melt and quench of the insulator on the channel with PET-MAD, 10 runs (286 atoms): 765 to 1,437 s each on 16 vCPUs (AMD EPYC, Intel Xeon).", "r²SCAN relaxation of the stack in the DFT code, 10 runs (376 atoms): 682 to 1,207 s each on 16 vCPUs (Intel Xeon)."]}